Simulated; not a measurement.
{"material": "amorphous Er₀.₇Zn₀.₃O₁.₃₅ on Si", "family": "amorphous insulators on silicon, germanium and other cubic channels", "design": {"channel": "Si", "host": "Er", "guest": "Zn", "share": 0.3, "nitrogen": 0}, "what": "band alignment of amorphous Er₀.₇Zn₀.₃O₁.₃₅ and Si(001), as the mean of 10 stacks", "method": "A stack is periodic, with two abrupt interfaces on Si(001), and has no native oxide, interlayer, hydrogen or fixed charge. The insulator has just enough extra anions to take the electrons of the faces' cut bonds. The insulator was melted and quenched between the faces by the learned potential PET-MAD, with every mass set to 25 u, under restraints that keep the channel whole, its back bonds free of anions, the anions apart and the film unpolarised. Then r²SCAN relaxed it for up to about eight steps at one k-point, with the channel's inner planes held, and lined up the two sides by the potentials at their atoms. The insulator's edges are medians over 6 cells of the glass alone, which PET-MAD quenched and r²SCAN relaxed. They are from PBE0 with 1/ε∞ of exact exchange, in one snapshot of PET-MAD's zero-point and 300 K vibrations. The channel's edges are HSE06's at r²SCAN's lattice, with the valence edge raised as spin–orbit coupling raises r²SCAN's. The code is our DFT code, but for the channel's lattice and spin–orbit shift and the glass's ε∞, which are VASP's. The optical permittivity is from r²SCAN in VASP.", "check_against_measurements": {"summary": "This method failed its check, against internal photoemission from one group on 12 channels and photoemission from seven groups on silicon. Between channels, a change in the insulator's conduction edge over the channel's valence edge was 0.68 eV off (root mean square), where 0.5 was allowed and predicting no change gives 0.70. A change of insulator was 0.69 eV off for electrons, against 0.64, and 0.87 for holes, against 0.92. Without silica, both were about twice as far off as predicting no change. Against internal photoemission, the conduction edges of insulators other than silica lay 0.5 eV too low on silicon, on average, and 0.5 eV too high on germanium. Barriers for holes were 0.7 eV too high on average, and Al₂O₃'s and HfO₂'s on silicon 0.9 to 2.3 eV too high. Nine of the alloy channels weren't compared, SiGe among them. The channel's gap, which the barrier for electrons subtracts, is unchecked, as are the density, the permittivity and the bonds.", "properties": {}}, "known_limit": "Where our DFT code holds a lanthanide's 4f shell in the core, it uses pslibrary's PAW files with an added f projector. That projector was set by agreement with VASP, so a repeat in VASP isn't wholly independent.", "caveats": ["The potential feels no long-range field, and it sets where the ions near the interface end up, and so the interface's dipole. Melting eight pairs again in r²SCAN moved their mean barriers by up to 0.7 eV, and the standard errors leave that out.", "A stack has a gap if r²SCAN gives it over 0.3 eV at its one k-point. The others are averaged in, and the mean is unsound if they are the majority.", "The learned potential treated Er as Y. DFT has Er with its 4f shell in the core, so the edges leave out any 4f levels.", "By our own rule, a cell is partly crystallised if its cations' strongest Bragg peak is over half a perfect crystal's. Glassy ones have 0.15 to 0.4 of it, and some lie between.", "The hybrid's gaps of these glasses can miss those of real films by about 2 eV either way. Silica's is 9.9 eV against a measured 8.9 (Afanas'ev and Stesmans, 2000)."], "percent_of_stacks_with_a_gap": 100.0, "channel_gap_ev": 1.117, "values": {"electron_barrier_ev": 0.82, "hole_barrier_ev": 2.91, "insulator_gap_ev": 4.848, "density_g_cm3": 8.138, "optical_permittivity": 3.848}, "standard_errors_of_sampling": {"electron_barrier_ev": 0.125, "hole_barrier_ev": 0.069, "insulator_gap_ev": 0.115, "density_g_cm3": 0.049, "optical_permittivity": 0.028}, "standard_deviation_between_stacks_ev": 0.204, "with_the_glass_edges_from": {"r2scan": {"electron_barrier_ev": 0.204, "hole_barrier_ev": 1.871}, "hse06": {"electron_barrier_ev": 0.552, "hole_barrier_ev": 2.585}, "dielectric_dependent_pbe0_at_rest": {"electron_barrier_ev": 0.911, "hole_barrier_ev": 3.06}}, "partly_crystallised_but_counted_with_the_rest": {"stacks": "0 of 10", "cells_of_the_glass": "0 of 6"}, "definitions": "The barrier for holes is the channel's valence edge less the insulator's, and that for electrons is the insulator's conduction edge less the channel's. By our own rule, the glass's valence edge passes over one filled level for every 20 anions, which in oxides usually puts it 0.2 to 0.7 eV under the highest, and with nitrogen can put it further. Its conduction edge passes over up to as many empty levels that are spread over fewer than ten atoms.", "run_times": ["r²SCAN and HSE06 on the channel's crystal in our DFT code (8 atoms): 26 s on 16 vCPUs (Intel Xeon).", "melt, quench and vibrations of the glass with PET-MAD, 6 runs (108 atoms): 1,760 to 2,204 s each on 4 vCPUs (AMD EPYC).", "r²SCAN relaxation of the glass in our DFT code, 6 runs (108 atoms): 135 to 1,040 s each on 16 vCPUs (AMD EPYC, Intel Xeon).", "levels of the glass in our DFT code, once with HSE06 and twice with dielectric-dependent PBE0, 6 runs (108 atoms): 291 to 541 s each on 16 vCPUs (AMD EPYC, Intel Xeon).", "melt and quench of the insulator on the channel with PET-MAD, 10 runs (224 atoms): 713 to 1,513 s each on 16 vCPUs (AMD EPYC, Intel Xeon).", "r²SCAN relaxation of the stack in our DFT code, 10 runs (224 atoms): 163 to 412 s each on 16 vCPUs (AMD EPYC, Intel Xeon)."]}